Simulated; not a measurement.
{"formula": "Cs2Zn4V4O15", "space_group": "C2/c", "property": "spin–orbit splittings at the band edges", "method": {"name": "r²SCAN with spin–orbit coupling", "program": "dft", "known_error": "In our tests on 11 semiconductors with no atom heavier than tellurium, r²SCAN's split-off energies were typically 5% under the measured ones (in Carrier and Wei, arXiv:cond-mat/0403409), while its gaps are usually too narrow, and its spin splittings have had only one test against measurement (Sakano et al., arXiv:1205.3005)."}, "notes": ["The bands, and so the gap, were made self-consistent with spin–orbit coupling, with no atom moved.", "The crystal has an inversion, which with time reversal keeps every level twofold, so no band's spins are split.", "Coordinates of k are in the reciprocal axes of the conventional cell.", "The remaining notes are on the crystal's structure and ground state.", "In a chromate or an alkali metal's vanadate, the gap in r²SCAN can be too wide, as four were by 15 to 23% in our tests."], "structure": {"cell": {"a": 15.866, "b": 5.333, "c": 21, "beta": 103.03}, "sites": [["Cs", "8f", 0.1284, 0.2401, 0.1778], ["Zn", "8f", 0.0786, 0.2115, 0.9563], ["Zn", "8f", 0.1607, 0.2785, 0.3918], ["V", "8f", 0.0962, 0.23, 0.8067], ["V", "8f", 0.1298, 0.2659, 0.5433], ["O", "4e", 0, 0.6718, 0.25], ["O", "8f", 0.0436, 0.15, 0.5691], ["O", "8f", 0.093, 0.0821, 0.3205], ["O", "8f", 0.1084, 0.3885, 0.8819], ["O", "8f", 0.119, 0.4214, 0.0306], ["O", "8f", 0.1356, 0.1162, 0.4693], ["O", "8f", 0.177, 0.2959, 0.774], ["O", "8f", 0.2185, 0.2057, 0.6035]], "relaxed_in": "r²SCAN", "starting_structure": "a measured one from the Crystallography Open Database"}, "values": {"r²SCAN_gap_without_the_coupling_eV": 3.59, "r²SCAN_gap_with_the_coupling_eV": 3.59, "valence_top_at": "Γ", "conduction_bottom_at": "near k = (0, 0.44, 0)", "valence_spin_splitting_meV": 0, "valence_spin_splitting_coefficient_α_eV_Å": 0, "conduction_spin_splitting_meV": 0, "conduction_spin_splitting_coefficient_α_eV_Å": 0}, "ground_state": {"method": "r²SCAN", "program": "dft", "energy_above_hull_meV_per_atom": 0, "magnetic_order": "none"}, "notes_on_the_results": {"notes": ["Without the coupling, neither edge is a threefold level that lies clear of the other bands, so no split-off energy is given."]}, "run_times": {"this_property": ["r²SCAN+SOC single point with band energies (50 atoms, 12 k-points, with a search for the band edges over many further k-points): 49 s on 16 vCPUs (AMD EPYC)."]}}